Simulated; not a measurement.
{"formula": "TiCrMn2", "space_group": "P4/mmm", "property": "plasma frequency and Fermi velocity", "method": {"name": "r²SCAN", "program": "The DFT code and BoltzTraP2 26.3.1", "known_error": "In our tests on 28 metals, its plasma frequencies missed the measured ones by 13% in the median and were mostly too high, most of all in the magnets Fe and FeSn, at 1.7 and 2.6 times the measured."}, "notes": ["BoltzTraP2 interpolated the bands from 312 irreducible k-points. The sums over the Fermi surface are at 300 K, without spin–orbit coupling. The plasma frequency is Drude's, unscreened. All electrons are taken to have one mean free path λ, which isn't calculated. Correlations that make electrons heavier are left out.", "These are the figures of the magnetic order that is given, and can change much with that order.", "The remaining notes are on the crystal's structure and ground state.", "r²SCAN puts the magnetic metals Cr, Fe and Co too low in energy beside many of their compounds, so one that has been made can seem unstable, most of all where that element is among its competing phases.", "r²SCAN can give a metal moments that are too large, or that the real one lacks, and can choose the wrong order.", "r²SCAN's large moments on Mn made several metals' volumes over 5% too large in our tests."], "structure": {"cell": {"a": 3.004, "c": 6.338}, "sites": [["Ti", "1a", 0, 0, 0], ["Cr", "1b", 0, 0, 0.5], ["Mn", "2h", 0.5, 0.5, 0.2606]], "relaxed_in": "r²SCAN", "starting_structure": "a calculated one from the Alexandria database"}, "values": {"plasma_frequency_eV": 5.39, "rms_fermi_velocity_1e5_m_per_s": 4.96, "resistivity_times_mean_free_path_1e-16_ohm_m2": 9.02, "lowest_plasma_frequency_eV": 4.86, "highest_plasma_frequency_eV": 5.63, "resistivity_times_mean_free_path_along_best_axis_1e-16_ohm_m2": 7.87, "resistivity_times_mean_free_path_along_worst_axis_1e-16_ohm_m2": 12.7, "spin_polarisation_of_current_percent": 43}, "ground_state": {"method": "r²SCAN", "program": "dft", "energy_above_hull_meV_per_atom": 5, "magnetic_order": "ferrimagnetic"}, "notes_on_the_results": {"notes": ["The plasma frequency is 5.63 eV in the ab plane and 4.86 along c, with a root mean square of 5.39.", "The resistivity times λ is 7.87 × 10⁻¹⁶ Ω m² in the ab plane and 12.7 along c, with a harmonic mean of 9.02.", "The mean plasma frequency is 4.56 eV for the majority spin and 2.86 eV for the minority spin, which add in squares. In these sums the two spins have 0.29 and 0.35 states per eV and atom, with root-mean-square velocities of 6.22 and 3.57 × 10⁵ m/s. With one relaxation time, the current's spin polarisation is 43%, in favour of the majority spin."]}, "run_times": {"this_property": ["r²SCAN single point with band energies (4 atoms, 3,584 k-points, bands at 126 k-points, spin-polarised): 27 s on 4 vCPUs (Intel Xeon).", "r²SCAN single point with band energies, 2 runs (4 atoms, 3,584 k-points, spin-polarised): 14 s (bands at 320 k-points) and 18 s (bands at 312 k-points) on 16 vCPUs (Intel Xeon).", "BoltzTraP2, band interpolation and Boltzmann transport, 2 runs (4 atoms, 11 bands): 24 s (126 irreducible k-points) and 28 s (312 irreducible k-points) on 4 vCPUs (AMD EPYC).", "Together these used 14 vCPU-minutes."]}}